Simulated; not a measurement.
{"material": "amorphous Hf₀.₈Mg₀.₂O₁.₈ on monolayer MoS₂", "family": "amorphous insulators on monolayer channels", "design": {"channel": "MoS2", "host": "Hf", "guest": "Mg", "share": 0.2, "nitrogen": 0}, "what": "one periodic stack of amorphous Hf₀.₈Mg₀.₂O₁.₈ and monolayer MoS₂, with two interfaces", "formula": "Hf32Mg8Mo12H8O76S24", "method": "A stack is periodic, with one perfect trigonal prismatic sheet of 12 formula units between the two faces of a film of the insulator. The film was melted and quenched alone by the learned potential PET-MAD, with every mass set to 25 u, and four hydrogens on each face, which extra anions balance (two H₂O in an oxide). Restraints kept it within 21 Å, the anions apart, and each hydrogen on an anion near its face. That potential, with D3's dispersion, laid the sheet on the film and set the stack's height. Then r²SCAN+rVV10 relaxed its atoms for up to about eight steps at Γ, and r²SCAN at one other k-point lined up the sheet and the film's middle by the potentials at their atoms. The insulator's edges are medians over 6 cells of the glass alone, which PET-MAD quenched and r²SCAN relaxed. They are from PBE0 with 1/ε∞ of exact exchange, in one snapshot of PET-MAD's zero-point and 300 K vibrations. The sheet is cut from the 2H crystal, as r²SCAN+rVV10 relaxes that. Its edges are the free sheet's in HSE06, each moved as spin–orbit coupling moves r²SCAN's. The code is our DFT code, but for the crystal, the spin–orbit shifts and the glass's ε∞, which are VASP's.", "check_against_measurements": {"summary": "This method failed its check, against 20 barriers for holes by photoemission on MoS₂ and WS₂ of one or more layers. A change of insulator was 1.31 eV off (root mean square), where 0.5 was allowed and predicting no change gives 1.28. The values were 1.0 eV off, and the worst, one each of TiO₂ and ZnO, 2.5 eV. Three changes of channel on silica were 0.95 eV off, against 0.57. Six conduction edges by internal photoemission were from 0.4 eV too low to 1.4 eV too high. These figures are from before hydrogen was tethered to the anions in the melt. The channel's gap, which the barrier for electrons subtracts, is unchecked, as are the density, the permittivity and the bonds.", "properties": {}}, "caveats": ["The barriers rest on the dipoles of the film's faces, which the potential and the assumed amount of hydrogen set, and the standard errors leave that out. The potential feels no long-range field, and nothing keeps a film unpolarised. So a stack's barriers are for the film's middle, between faces whose own can differ by 2 eV. An insulator that is grown on a sheet may meet it quite differently, and its screening of the sheet's gap isn't included.", "A stack has a gap if r²SCAN gives it over 0.3 eV at its one k-point. The others are averaged in, and the mean is unsound if they are the majority.", "By our own rule, a cell is partly crystallised if its cations' strongest Bragg peak is over half a perfect crystal's. Glassy ones have 0.15 to 0.4 of it, and some lie between.", "The hybrid's gaps of these glasses can miss those of real films by about 2 eV either way. Silica's is 9.9 eV against a measured 8.9 (Afanas'ev and Stesmans, 2000).", "The quick quench leaves defects in some films, such as molecules of water, or silicon with under four anions."], "against_photoemission": "This very pair wasn't compared. In the check's HfO₂ on multilayer MoS₂, the barrier for holes is 0.19 eV above the median of 2 series of measurements (whose values span 0.2 eV). This design may miss by another amount.", "this_stack": {"electron_barrier_ev": 2.72, "hole_barrier_ev": 1.38, "r2scan_gap_at_one_k_point_ev": 2.141}, "mean_of_all_stacks": {"electron_barrier_ev": 2.757, "hole_barrier_ev": 1.343, "percent_with_a_gap": 100.0}, "partly_crystallised": false, "strongest_bragg_peak_of_the_cations": 0.3, "closest_pair_across_without_hydrogen": {"atoms": "S–O", "angstrom": 3.01}, "hydrogens_on_no_anion": 0, "oxygens_with_two_or_more_hydrogens": 0, "quench_ps": 13.8, "structure_from_learned_potential": {"lattice_angstrom": [[11.0, 0.0, 0.0], [-5.5, 9.526, 0.0], [0.0, 0.0, 24.296]], "sites_fractional": [["Mo", 0.1438, 0.6621, 0.0598], ["S", 0.8122, 0.3299, 0.9962], ["S", 0.8087, 0.3289, 0.1244], ["Mo", 0.3106, 0.9953, 0.0594], ["S", 0.9769, 0.6623, 0.996], ["S", 0.9774, 0.6619, 0.1241], ["Mo", 0.1448, 0.1618, 0.061], ["S", 0.811, 0.8291, 0.9962], ["S", 0.8095, 0.827, 0.1244], ["Mo", 0.3102, 0.4956, 0.0596], ["S", 0.9755, 0.1626, 0.0002], ["S", 0.9765, 0.1622, 0.1252], ["Mo", 0.4761, 0.8281, 0.0587], ["S", 0.1426, 0.4947, 0.9963], ["S", 0.1456, 0.4977, 0.1244], ["Mo", 0.4776, 0.3292, 0.0594], ["S", 0.1428, 0.9953, 0.9963], ["S", 0.1447, 0.9945, 0.1243], ["Mo", 0.6436, 0.6617, 0.0597], ["S", 0.3093, 0.3278, 0.9958], ["S", 0.3122, 0.3305, 0.1239], ["Mo", 0.8075, 0.9933, 0.0609], ["S", 0.4771, 0.6612, 0.9953], ["S", 0.477, 0.6628, 0.1232], ["Mo", 0.6438, 0.1628, 0.0593], ["S", 0.3095, 0.8286, 0.995], ["S", 0.311, 0.8293, 0.1232], ["Mo", 0.8103, 0.4953, 0.06], ["S", 0.4772, 0.1625, 0.9953], ["S", 0.4771, 0.1626, 0.1232], ["Mo", 0.9771, 0.8282, 0.0603], ["S", 0.6445, 0.4958, 0.9956], ["S", 0.6432, 0.4954, 0.1236], ["Mo", 0.9769, 0.3311, 0.0616], ["S", 0.6445, 0.9958, 0.9954], ["S", 0.639, 0.9948, 0.1226], ["Hf", 0.608, 0.4676, 0.4438], ["Hf", 0.7117, 0.8126, 0.3606], ["O", 0.9566, 0.2804, 0.2735], ["O", 0.181, 0.0984, 0.5583], ["O", 0.0458, 0.0985, 0.6639], ["O", 0.4455, 0.1265, 0.554], ["O", 0.6559, 0.8798, 0.5999], ["O", 0.0487, 0.1896, 0.8825], ["O", 0.5176, 0.0633, 0.7706], ["O", 0.2513, 0.645, 0.5369], ["O", 0.6112, 0.6096, 0.817], ["Hf", 0.0419, 0.6678, 0.7883], ["O", 0.9338, 0.2832, 0.7161], ["O", 0.7991, 0.1569, 0.8171], ["Hf", 0.1553, 0.6783, 0.4664], ["O", 0.4536, 0.2658, 0.4704], ["O", 0.2616, 0.5462, 0.327], ["O", 0.0965, 0.1555, 0.7831], ["Hf", 0.7034, 0.5086, 0.7806], ["O", 0.0485, 0.8187, 0.7345], ["O", 0.1128, 0.8696, 0.6262], ["Hf", 0.1997, 0.7434, 0.598], ["Hf", 0.1433, 0.985, 0.7892], ["O", 0.885, 0.246, 0.3748], ["O", 0.9261, 0.5531, 0.7211], ["Hf", 0.7839, 0.1163, 0.2998], ["O", 0.7447, 0.6687, 0.4107], ["Hf", 0.0409, 0.2922, 0.548], ["O", 0.6466, 0.1879, 0.429], ["O", 0.3424, 0.6835, 0.4384], ["Mg", 0.4052, 0.898, 0.8111], ["O", 0.7166, 0.8799, 0.8475], ["O", 0.2443, 0.6603, 0.6639], ["O", 0.6088, 0.03, 0.5159], ["Hf", 0.8467, 0.3427, 0.4431], ["O", 0.5495, 0.5003, 0.5264], ["Hf", 0.9136, 0.7063, 0.6717], ["Hf", 0.8946, 0.6306, 0.3535], ["O", 0.3409, 0.4605, 0.8331], ["Mg", 0.045, 0.8952, 0.5528], ["Mg", 0.2304, 0.2607, 0.847], ["O", 0.4273, 0.4974, 0.4401], ["O", 0.461, 0.7648, 0.795], ["O", 0.4016, 0.892, 0.6128], ["O", 0.9712, 0.9109, 0.8308], ["O", 0.0604, 0.3745, 0.6187], ["O", 0.4972, 0.6606, 0.7096], ["Hf", 0.6735, 0.6959, 0.5771], ["Mg", 0.5751, 0.2464, 0.3604], ["O", 0.4646, 0.601, 0.5998], ["O", 0.5729, 0.3489, 0.8384], ["O", 0.922, 0.1762, 0.4743], ["O", 0.3108, 0.1422, 0.829], ["O", 0.5173, 0.648, 0.3456], ["Hf", 0.467, 0.0875, 0.4694], ["Hf", 0.9846, 0.1208, 0.4019], ["Hf", 0.8247, 0.0021, 0.6528], ["O", 0.5973, 0.9115, 0.3497], ["Hf", 0.0598, 0.4819, 0.6851], ["O", 0.0718, 0.0022, 0.4213], ["Hf", 0.5799, 0.0723, 0.5941], ["O", 0.3913, 0.094, 0.3877], ["O", 0.5075, 0.3842, 0.3648], ["O", 0.7138, 0.2826, 0.5981], ["O", 0.6776, 0.0676, 0.6683], ["Hf", 0.3663, 0.4441, 0.3649], ["O", 0.5925, 0.7572, 0.5071], ["Hf", 0.7295, 0.1724, 0.7453], ["O", 0.4934, 0.3969, 0.7374], ["Hf", 0.7555, 0.9674, 0.5113], ["O", 0.7593, 0.6745, 0.7278], ["O", 0.7586, 0.4506, 0.4913], ["O", 0.9588, 0.4092, 0.5193], ["O", 0.7958, 0.927, 0.4326], ["Hf", 0.4619, 0.2162, 0.7692], ["O", 0.6819, 0.3227, 0.7459], ["O", 0.2868, 0.0907, 0.7197], ["Mg", 0.0855, 0.2416, 0.7176], ["O", 0.2107, 0.8464, 0.8184], ["O", 0.1446, 0.5621, 0.7722], ["O", 0.2474, 0.3705, 0.5268], ["Hf", 0.3999, 0.5895, 0.5098], ["O", 0.7613, 0.5812, 0.6072], ["Hf", 0.8331, 0.4641, 0.5684], ["O", 0.0439, 0.5007, 0.4163], ["Mg", 0.4242, 0.4608, 0.672], ["O", 0.8714, 0.5757, 0.8299], ["O", 0.2382, 0.4272, 0.707], ["O", 0.7634, 0.4386, 0.388], ["O", 0.0225, 0.7349, 0.4188], ["Hf", 0.3964, 0.7467, 0.3605], ["Hf", 0.2099, 0.0858, 0.6443], ["Hf", 0.3286, 0.5691, 0.7681], ["O", 0.1582, 0.2936, 0.3726], ["O", 0.062, 0.8485, 0.3176], ["Hf", 0.0491, 0.4232, 0.3322], ["O", 0.368, 0.2862, 0.6273], ["O", 0.7244, 0.9894, 0.2369], ["O", 0.0671, 0.731, 0.5302], ["O", 0.9802, 0.5496, 0.308], ["Mg", 0.906, 0.8185, 0.4514], ["O", 0.6421, 0.1907, 0.2961], ["O", 0.7995, 0.9695, 0.7401], ["O", 0.9971, 0.5838, 0.6245], ["Hf", 0.9059, 0.0563, 0.8245], ["Hf", 0.202, 0.932, 0.3852], ["Hf", 0.6505, 0.7672, 0.769], ["O", 0.2709, 0.8163, 0.3458], ["O", 0.8353, 0.8272, 0.638], ["O", 0.8853, 0.1004, 0.5753], ["Mg", 0.4542, 0.7493, 0.6442], ["O", 0.8557, 0.8393, 0.5269], ["O", 0.7903, 0.7144, 0.3062], ["Hf", 0.372, 0.2784, 0.5444], ["O", 0.8777, 0.0085, 0.3342], ["O", 0.2831, 0.8952, 0.4594], ["H", 0.7721, 0.9925, 0.2035], ["H", 0.8545, 0.7763, 0.2786], ["H", 0.1109, 0.8211, 0.2919], ["H", 0.6002, 0.1828, 0.2606], ["H", 0.6228, 0.3227, 0.8638], ["H", 0.4457, 0.5045, 0.837], ["H", 0.0236, 0.2016, 0.9193], ["H", 0.7226, 0.8099, 0.8694]]}, "structure_after_r2scan": {"lattice_angstrom": [[11.0, 0.0, 0.0], [-5.5, 9.526, 0.0], [0.0, 0.0, 24.296]], "sites_fractional": [["Mo", 0.0758, 0.6567, 0.0542], ["S", 0.7428, 0.3237, 0.9903], ["S", 0.7421, 0.3235, 0.119], ["Mo", 0.2424, 0.9901, 0.0542], ["S", 0.9092, 0.6569, 0.9898], ["S", 0.9099, 0.6571, 0.1187], ["Mo", 0.0758, 0.1566, 0.0545], ["S", 0.7427, 0.8236, 0.9904], ["S", 0.7429, 0.823, 0.1187], ["Mo", 0.2428, 0.4903, 0.0545], ["S", 0.9072, 0.1561, 0.9914], ["S", 0.9097, 0.1569, 0.1191], ["Mo", 0.4091, 0.8234, 0.0542], ["S", 0.0756, 0.4893, 0.9902], ["S", 0.0764, 0.4908, 0.1189], ["Mo", 0.4101, 0.3237, 0.0547], ["S", 0.076, 0.9905, 0.9898], ["S", 0.0762, 0.9902, 0.1187], ["Mo", 0.5757, 0.6564, 0.0545], ["S", 0.2439, 0.3237, 0.9906], ["S", 0.2428, 0.3235, 0.1188], ["Mo", 0.7417, 0.99, 0.055], ["S", 0.4093, 0.6565, 0.99], ["S", 0.4092, 0.6571, 0.1187], ["Mo", 0.5758, 0.1566, 0.0544], ["S", 0.2424, 0.8235, 0.9897], ["S", 0.2424, 0.8234, 0.1185], ["Mo", 0.7428, 0.4905, 0.0545], ["S", 0.4096, 0.1571, 0.99], ["S", 0.4091, 0.1564, 0.1187], ["Mo", 0.91, 0.8237, 0.0543], ["S", 0.5762, 0.4903, 0.9901], ["S", 0.5763, 0.4903, 0.1189], ["Mo", 0.9091, 0.3236, 0.0551], ["S", 0.576, 0.9902, 0.99], ["S", 0.5746, 0.9897, 0.1188], ["Hf", 0.6259, 0.4651, 0.4452], ["Hf", 0.7275, 0.8132, 0.3624], ["O", 0.9812, 0.2869, 0.2731], ["O", 0.2061, 0.0985, 0.559], ["O", 0.0654, 0.0955, 0.6647], ["O", 0.475, 0.1352, 0.5567], ["O", 0.6779, 0.8902, 0.5992], ["O", 0.0618, 0.1995, 0.8843], ["O", 0.5393, 0.0664, 0.7723], ["O", 0.2738, 0.6468, 0.5356], ["O", 0.6288, 0.6108, 0.8206], ["Hf", 0.0629, 0.667, 0.7889], ["O", 0.9535, 0.2807, 0.7151], ["O", 0.8233, 0.1691, 0.8187], ["Hf", 0.185, 0.6892, 0.4623], ["O", 0.4706, 0.2632, 0.4711], ["O", 0.2814, 0.5479, 0.3276], ["O", 0.1141, 0.1548, 0.7836], ["Hf", 0.7204, 0.5083, 0.785], ["O", 0.0641, 0.8203, 0.7368], ["O", 0.127, 0.8657, 0.6259], ["Hf", 0.2185, 0.7393, 0.597], ["Hf", 0.1596, 0.9839, 0.792], ["O", 0.9013, 0.2472, 0.374], ["O", 0.9515, 0.556, 0.7214], ["Hf", 0.8081, 0.1229, 0.2971], ["O", 0.7563, 0.6664, 0.4128], ["Hf", 0.0641, 0.2938, 0.5492], ["O", 0.6672, 0.1903, 0.4302], ["O", 0.3752, 0.6865, 0.441], ["Mg", 0.4233, 0.8972, 0.8099], ["O", 0.7361, 0.8839, 0.8489], ["O", 0.2666, 0.6614, 0.6642], ["O", 0.6293, 0.0317, 0.5168], ["Hf", 0.8667, 0.343, 0.4452], ["O", 0.5702, 0.4996, 0.5281], ["Hf", 0.9326, 0.706, 0.6731], ["Hf", 0.9142, 0.6297, 0.3577], ["O", 0.355, 0.4591, 0.8374], ["Mg", 0.075, 0.8954, 0.5493], ["Mg", 0.2441, 0.2585, 0.8486], ["O", 0.444, 0.4923, 0.4417], ["O", 0.4805, 0.7641, 0.7969], ["O", 0.419, 0.8943, 0.6128], ["O", 0.9955, 0.9218, 0.8376], ["O", 0.0875, 0.3775, 0.6192], ["O", 0.5184, 0.6617, 0.7116], ["Hf", 0.6963, 0.6986, 0.5789], ["Mg", 0.5945, 0.2443, 0.3616], ["O", 0.4895, 0.6063, 0.602], ["O", 0.5945, 0.3429, 0.8416], ["O", 0.9405, 0.1776, 0.4747], ["O", 0.3281, 0.1431, 0.8309], ["O", 0.5353, 0.6459, 0.349], ["Hf", 0.4899, 0.0894, 0.4729], ["Hf", 0.9983, 0.1233, 0.402], ["Hf", 0.8451, 0.0052, 0.6545], ["O", 0.6084, 0.9074, 0.3495], ["Hf", 0.0838, 0.4833, 0.686], ["O", 0.0873, 0.0071, 0.424], ["Hf", 0.6022, 0.0714, 0.596], ["O", 0.4125, 0.085, 0.3873], ["O", 0.5224, 0.379, 0.3655], ["O", 0.7404, 0.283, 0.5996], ["O", 0.6944, 0.0655, 0.6714], ["Hf", 0.3842, 0.4413, 0.3666], ["O", 0.617, 0.7574, 0.5091], ["Hf", 0.7503, 0.1787, 0.7466], ["O", 0.5088, 0.3984, 0.7423], ["Hf", 0.7759, 0.9699, 0.5138], ["O", 0.7799, 0.6727, 0.7318], ["O", 0.7765, 0.4475, 0.4925], ["O", 0.9762, 0.4044, 0.521], ["O", 0.8114, 0.9275, 0.4333], ["Hf", 0.4784, 0.2153, 0.7708], ["O", 0.7, 0.3268, 0.7457], ["O", 0.3052, 0.0893, 0.721], ["Mg", 0.1082, 0.2418, 0.7176], ["O", 0.2292, 0.8468, 0.8196], ["O", 0.1683, 0.5638, 0.7733], ["O", 0.2711, 0.3729, 0.529], ["Hf", 0.4224, 0.5907, 0.5111], ["O", 0.7864, 0.5849, 0.6077], ["Hf", 0.8563, 0.4647, 0.5693], ["O", 0.0604, 0.5023, 0.4171], ["Mg", 0.4453, 0.4613, 0.6741], ["O", 0.8938, 0.5775, 0.8312], ["O", 0.2592, 0.4287, 0.7086], ["O", 0.7804, 0.4393, 0.3891], ["O", 0.0322, 0.7391, 0.423], ["Hf", 0.4126, 0.7431, 0.3624], ["Hf", 0.229, 0.0823, 0.6451], ["Hf", 0.351, 0.568, 0.7704], ["O", 0.1732, 0.2951, 0.3737], ["O", 0.1011, 0.8651, 0.319], ["Hf", 0.0692, 0.4265, 0.3336], ["O", 0.3867, 0.2851, 0.6298], ["O", 0.7394, 0.0055, 0.2321], ["O", 0.0848, 0.7221, 0.5297], ["O", 0.0017, 0.5545, 0.3099], ["Mg", 0.9156, 0.8184, 0.4532], ["O", 0.664, 0.1944, 0.2962], ["O", 0.8199, 0.9718, 0.7431], ["O", 0.0192, 0.5816, 0.6251], ["Hf", 0.9228, 0.0602, 0.8245], ["Hf", 0.2172, 0.9395, 0.3914], ["Hf", 0.6716, 0.7676, 0.7708], ["O", 0.2567, 0.7795, 0.3737], ["O", 0.8412, 0.8225, 0.6435], ["O", 0.9081, 0.1037, 0.5769], ["Mg", 0.4747, 0.7522, 0.6464], ["O", 0.8806, 0.8457, 0.53], ["O", 0.8265, 0.7304, 0.3105], ["Hf", 0.3955, 0.2809, 0.5466], ["O", 0.8917, 0.01, 0.3336], ["O", 0.2975, 0.9094, 0.4686], ["H", 0.7526, 0.9554, 0.2027], ["H", 0.9045, 0.8021, 0.2895], ["H", 0.1415, 0.8307, 0.2923], ["H", 0.6213, 0.1872, 0.261], ["H", 0.6449, 0.3116, 0.8647], ["H", 0.459, 0.5029, 0.8423], ["H", 0.0366, 0.2637, 0.9004], ["H", 0.7456, 0.818, 0.8722]]}, "definitions": "The barrier for holes is the channel's valence edge less the insulator's, and that for electrons is the insulator's conduction edge less the channel's. By our own rule, the glass's valence edge passes over one filled level for every 20 anions, which in oxides usually puts it 0.2 to 0.7 eV under the highest, and with nitrogen can put it further. Its conduction edge passes over up to as many empty levels that are spread over fewer than ten atoms.", "run_times": ["r²SCAN and HSE06 on the channel in our DFT code, 2 runs (3 to 12 atoms): 8 to 30 s each on 16 vCPUs (AMD EPYC, Intel Xeon).", "melt, quench and vibrations of the glass with PET-MAD, 6 runs (98 atoms): 1,162 to 2,651 s each on 4 vCPUs (AMD EPYC, Intel Xeon).", "r²SCAN relaxation of the glass in our DFT code, 6 runs (98 atoms): 187 to 298 s each on 16 vCPUs (AMD EPYC).", "levels of the glass in our DFT code, once with HSE06 and twice with dielectric-dependent PBE0, 6 runs (98 atoms): 358 to 426 s each on 16 vCPUs (AMD EPYC).", "melt and quench of the film with PET-MAD, 16 runs (124 atoms): 1,850 to 2,844 s each on 4 vCPUs (AMD EPYC).", "relaxation of the sheet on the film with PET-MAD and D3, 16 runs (160 atoms): 450 to 684 s each on 4 vCPUs (AMD EPYC).", "r²SCAN+rVV10 relaxation of the stack in our DFT code, 16 runs (160 atoms): 81 to 270 s each on 16 vCPUs (AMD EPYC, Intel Xeon)."]}